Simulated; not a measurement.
{"molecule": "TiCl3(OiPr)", "what": "How trichloro(isopropoxo)titanium ionises, takes up an electron and breaks into ions, in the gas", "formula": "C3H7Cl3OTi", "ligands": {"OiPr": "isopropoxo"}, "about": "Each species is calculated as one molecule in vacuum, in its lowest form found. Molecules are chosen to fill series, and some have never been made.", "series": ["The ions of MCl3(OiPr), in the gas", "The ions of TiCl3X, in the gas", "The ions of TiClₙ(OiPr), in the gas", "The ions of TiCl₄₋ₙ(OiPr)ₙ, in the gas", "Ions by the loss of Cl from MCl3(OiPr), in the gas", "Ions by the loss of Cl from TiCl3X, in the gas", "Ions by the loss of OiPr from MCl3(OiPr), in the gas", "Ions by the loss of X from TiCl3X, in the gas", "Ions by the loss of OiPr from TiClₙ(OiPr), in the gas"], "method": {"program": "PySCF 2.15.1, with density fitting. Our own code converges most of its orbitals, by direct minimisation, moves the atoms, and does some of its sums in a faster order.", "structures": "Relaxed in ωB97X-D3(BJ) and def2-TZVP (def2-SVP on C and H past 12 atoms), with core potentials beyond Kr, and with diffuse s and p functions for an anion. Differences of its forces gave the harmonic vibrations. Hirshfeld's charges and spins rest on spherical, spin-restricted Hartree–Fock atoms in their ground configurations, with fractional fillings.", "search": "A neutral's shapes, conformers and spins were searched with the learned potential OrbMol-v2, and then with DFT. Each ion was relaxed in its likely spins, first in def2-SVP, from the neutral's structure, from forms that the potential proposed and, with up to 8 atoms, from stretched and bent ones. It's the lowest form that any start reached, even if its bonds changed. Other isomers weren't searched for, and may lie lower.", "energies": "Differences of single points on those structures, with all electrons and scalar relativity (X2C), in x2c-TZVPPall with diffuse s, p and d functions (on H, x2c-TZVPall with a diffuse s). Each electronic state is the lowest found in ωB97X-D3(BJ), and the other methods start from it. Open shells are unrestricted, and so is a singlet where that was found to lower it. The main method is ωB97M-V, whose VV10 term is added after convergence, and B2GP-PLYP is a double hybrid. Each species has the spin that is lowest in ωB97M-V, unless all three other functionals put another lower. PBE0, and r²SCAN more so, tend to spread a hole or an extra electron too widely, which makes such ions too stable. An anion counts only if it holds its electron, in ωB97M-V and at its own structure, since the energy of one that doesn't depends on the basis.", "shared_terms": "Every method's value includes the same spin–orbit shift, from two-component X2C with Boettger's screening, in a split-valence basis, with 30% exact and 70% non-collinear Slater exchange, whose spin part is scaled where a transition metal's spin would otherwise change. In tests that scaling itself lowered a state by up to 0.14 eV (2% of an ionisation energy), and which states had it isn't recorded. The shift can also miss much of a degenerate level's lowering, which matters most in small radicals of heavy metals. Adiabatic values and thresholds are for 0 K, with the same unscaled zero-point energies. Vertical ones have none. An affinity is positive where the anion lies below the neutral.", "neutrals_whose_search_was_refined_in_PBE0-D3(BJ)_in_dft": ["TiCl3(OiPr)", "TiCl2(OiPr)", "TiCl3", "OiPr"]}, "checks_against_measurements": ["On 24 measured vertical ionisation energies of transition metals' compounds (d⁰ and d¹⁰ halides and oxides, metallocenes and two carbonyls), ωB97M-V is off by a mean of 0.22 eV (2.3%), which passes the limit of 5% that was set beforehand, as do its trends. It had no case like this one, so this counts as unchecked.", "On 23 measured adiabatic ionisation energies of transition metals' compounds (small oxides, carbonyls, Cp compounds and three monofluorides), ωB97M-V is off by a mean of 0.22 eV (2.9%), which passes the limit of 5% that was set beforehand, as do its trends. It had no case like this one, so this counts as unchecked.", "On 36 measured adiabatic electron affinities of transition metals' compounds (mostly oxides and carbonyls, with only two halides), ωB97M-V is off by a mean of 0.20 eV (9.8%), which passes the limit of 12% that was set beforehand, as do its trends. It had no case like this one, so this counts as unchecked.", "On 14 measured vertical detachment energies (two thirds of them of metal halides' closed-shell anions), ωB97M-V is off by a mean of 0.13 eV (2.7%), but that is too few to judge. It gave no value for 1 more. Its mean signed error is -2.0%, and its largest is 0.22 eV. Its differences between related molecules are 17% off, and 5 of the 5 that are clearly not zero have the right sign. The other methods' mean errors are PBE0-D3(BJ) 11.1% on 14, r²SCAN-D4 15.0% on 14, B2GP-PLYP-D3(BJ) 5.4% on 14, CCSD(T) 1.2% on 14.", "On 16 measured thresholds of dissociative ionisation (of halomethanes, three hydrides and three carbonyls), ωB97M-V is off by a mean of 0.25 eV (2.1%), which passes the limit of 3% that was set beforehand, as do its trends. It had no case like this one, so this counts as unchecked.", "Vertical affinities and the other thresholds have no check of their own."], "check_of_the_search": "120 of these molecules, of up to 25 atoms, were drawn at random and calculated again from other starts, with twice the search. Of 63 main-group ones, 59 kept their ionisation energies and adiabatic affinity within 0.05 eV (about 0.5% of an ionisation energy), and in 1 a value changed by over 0.2 eV or only one search found the ion. Of 57 with a transition metal, 54 kept their ionisation energies and adiabatic affinity within 0.05 eV (about 0.5% of an ionisation energy), and in none a value changed by over 0.2 eV or only one search found the ion.", "check_in_a_second_code": "Psi4 1.11 repeated ωB97M-V's single points for 56 small molecules drawn at random, from its own first guess and with no search for the electronic state. Of 99 adiabatic ionisation energies and affinities, 88 agree within 0.02 eV (about 0.2% of an ionisation energy, or 1% of an affinity), and 9 differ by over 0.1 eV. In 8 of those Psi4's total energies are the higher, as they would be if it stopped in a higher state. The median difference is 0.3 meV. ", "doubts": ["For 53 smaller compounds of Ti(IV), ωB97M-V's adiabatic affinities were a median 0.24 eV (14%) above CCSD(T)'s, its covalent bond energies 0.31 eV (8%) below, and its thresholds of attachment 0.37 eV (15%) below. The double hybrid's medians were within about 0.1 eV.", "Some of these results are doubtful; see the notes after them."], "ionisation": {"vertical_ionisation_energy": {"eV": {"ωB97M-V": 11.05, "PBE0-D3(BJ)": 10.59, "r²SCAN-D4": 10.24, "B2GP-PLYP-D3(BJ)": 11.09}, "agreement": "They agree on its sign, and span 0.85 eV (8% of ωB97M-V's).", "of_which_eV": {"spin–orbit": 0.0}}, "adiabatic_ionisation_energy": {"eV": {"ωB97M-V": 10.19, "PBE0-D3(BJ)": 10.01, "r²SCAN-D4": 9.86, "B2GP-PLYP-D3(BJ)": 10.21}, "agreement": "They agree on its sign, and span 0.35 eV (3% of ωB97M-V's).", "of_which_eV": {"zero-point": -0.09, "spin–orbit": 0.0}}, "the_ion's_relaxation_from_the_neutral's_structure_in_ωB97M-V_eV": -0.78, "the_orbital_that_is_emptied_in_ωB97M-V": {"percent_on": {"Cl 3p": 38, "O 2p": 36, "C 2p": 13, "H 1s": 10}, "rms_radius_Å": 2.3, "without_that_electron_it_is_a": "doublet"}}, "attachment": {"vertical_electron_affinity": {"eV": {"ωB97M-V": 1.67, "PBE0-D3(BJ)": 1.46, "r²SCAN-D4": 1.08, "B2GP-PLYP-D3(BJ)": 1.26}, "agreement": "They agree on its sign, and span 0.59 eV (35% of ωB97M-V's).", "of_which_eV": {"spin–orbit": 0.0}}, "adiabatic_electron_affinity": {"eV": {"ωB97M-V": 2.4, "PBE0-D3(BJ)": 2.12, "r²SCAN-D4": 1.75, "B2GP-PLYP-D3(BJ)": 1.94}, "agreement": "They agree on its sign, and span 0.65 eV (27% of ωB97M-V's).", "of_which_eV": {"zero-point": 0.04, "spin–orbit": 0.0}}, "anion's_vertical_detachment_energy": {"eV": {"ωB97M-V": 2.98, "PBE0-D3(BJ)": 2.69, "r²SCAN-D4": 2.21, "B2GP-PLYP-D3(BJ)": 2.46}, "agreement": "They agree on its sign, and span 0.77 eV (26% of ωB97M-V's).", "of_which_eV": {"spin–orbit": 0.0}}, "the_ion's_relaxation_from_the_neutral's_structure_in_ωB97M-V_eV": -0.69, "the_extra_electron's_orbital_in_the_relaxed_anion_in_ωB97M-V": {"percent_on": {"Ti 3d": 73, "Cl 3p": 15, "beyond the free atoms' filled and partly filled shells": 9}, "rms_radius_Å": 1.3, "without_that_electron_it_is_a": "singlet"}}, "breaking": {"a_threshold_is": "The least energy that an electron has to bring, for two parts at rest in their lowest forms. An ion can appear later than that, since no barrier or rate of breaking is calculated, and attachment happens only at the molecule's resonances, which aren't calculated either. A negative threshold means that the step gives out energy. To break a bond into neutrals or an ion pair, an electron usually has to excite the molecule first, which can take several eV more than the energy given. Only the breaks that are listed were calculated, and another, such as one within a ligand or the loss of H2 or HX, may need less.", "breaks": [{"parts": [{"species": "TiCl2(OiPr)", "name": "dichloro(isopropoxo)titanium", "spins": {"TiCl2(OiPr)": "doublet"}, "notes": ["Its ions weren't calculated here."]}, {"species": "Cl", "name": "chlorine atom", "spins": {"Cl": "doublet", "Cl⁺": "triplet", "Cl⁻": "singlet"}, "in_ωB97M-V_eV": {"adiabatic ionisation energy": 12.99, "adiabatic electron affinity": 3.59}}], "thresholds": [{"bond dissociation energy at 0 K": "TiCl3(OiPr) → TiCl2(OiPr) + Cl", "eV": {"ωB97M-V": 3.82, "PBE0-D3(BJ)": 3.97, "r²SCAN-D4": 4.31, "B2GP-PLYP-D3(BJ)": 4.17}, "agreement": "They agree on its sign, and span 0.49 eV (13% of ωB97M-V's).", "of_which_eV": {"zero-point": -0.06, "spin–orbit": -0.04}}, {"dissociative ionisation": "e⁻ + TiCl3(OiPr) → TiCl2(OiPr) + Cl⁺ + 2 e⁻", "eV": {"ωB97M-V": 16.8, "PBE0-D3(BJ)": 16.95, "r²SCAN-D4": 17.34, "B2GP-PLYP-D3(BJ)": 17.06}, "agreement": "They agree on its sign, and span 0.54 eV (3% of ωB97M-V's).", "of_which_eV": {"zero-point": -0.06, "spin–orbit": -0.01}, "dissociation_energy_of_TiCl3(OiPr)⁺_into_these_in_ωB97M-V_eV": 6.62}, {"dissociative attachment": "e⁻ + TiCl3(OiPr) → TiCl2(OiPr) + Cl⁻", "eV": {"ωB97M-V": 0.23, "PBE0-D3(BJ)": 0.45, "r²SCAN-D4": 0.74, "B2GP-PLYP-D3(BJ)": 0.66}, "agreement": "They agree on its sign, and span 0.51 eV (222% of ωB97M-V's).", "of_which_eV": {"zero-point": -0.06, "spin–orbit": 0.0}, "dissociation_energy_of_TiCl3(OiPr)⁻_into_these_in_ωB97M-V_eV": 2.63}]}, {"parts": [{"species": "TiCl3", "name": "titanium trichloride", "spins": {"TiCl3": "doublet", "TiCl3⁺": "singlet", "TiCl3⁻": "triplet"}, "in_ωB97M-V_eV": {"adiabatic ionisation energy": 9.18, "adiabatic electron affinity": 2.18}}, {"species": "OiPr", "name": "isopropoxyl radical", "spins": {"OiPr": "doublet", "OiPr⁺": "singlet", "OiPr⁻": "singlet"}, "in_ωB97M-V_eV": {"adiabatic ionisation energy, to OiPr⁺ (rearranged)": 5.56, "adiabatic electron affinity": 1.72}, "notes": ["OiPr⁺ has 1 stretched or broken C–H bond (1.89 Å) and 1 new O–H contact at a bonding distance (0.98 Å).", "In the search's def2-SVP, the lowest form with the neutral's bonds is a triplet 4.2 eV higher, which may not be a minimum."]}], "thresholds": [{"bond dissociation energy at 0 K": "TiCl3(OiPr) → TiCl3 + OiPr", "eV": {"ωB97M-V": 3.95, "PBE0-D3(BJ)": 4.02, "r²SCAN-D4": 4.29, "B2GP-PLYP-D3(BJ)": 4.45}, "agreement": "They agree on its sign, and span 0.50 eV (13% of ωB97M-V's).", "of_which_eV": {"zero-point": -0.12, "spin–orbit": 0.0}}, {"dissociative ionisation": "e⁻ + TiCl3(OiPr) → TiCl3⁺ + OiPr + 2 e⁻", "eV": {"ωB97M-V": 13.13, "PBE0-D3(BJ)": 13.0, "r²SCAN-D4": 12.96, "B2GP-PLYP-D3(BJ)": 13.21}, "agreement": "They agree on its sign, and span 0.25 eV (2% of ωB97M-V's).", "of_which_eV": {"zero-point": -0.1, "spin–orbit": 0.0}, "dissociation_energy_of_TiCl3(OiPr)⁺_into_these_in_ωB97M-V_eV": 2.94}, {"dissociative ionisation": "e⁻ + TiCl3(OiPr) → TiCl3 + OiPr⁺ (rearranged) + 2 e⁻", "eV": {"ωB97M-V": 9.51, "PBE0-D3(BJ)": 9.67, "r²SCAN-D4": 9.98, "B2GP-PLYP-D3(BJ)": 10.04}, "agreement": "They agree on its sign, and span 0.53 eV (6% of ωB97M-V's).", "of_which_eV": {"zero-point": -0.07, "spin–orbit": 0.0}, "dissociation_energy_of_TiCl3(OiPr)⁺_into_these_in_ωB97M-V_eV": -0.67}, {"dissociative attachment": "e⁻ + TiCl3(OiPr) → TiCl3⁻ + OiPr", "eV": {"ωB97M-V": 1.77, "PBE0-D3(BJ)": 1.98, "r²SCAN-D4": 2.46, "B2GP-PLYP-D3(BJ)": 2.45}, "agreement": "They agree on its sign, and span 0.69 eV (39% of ωB97M-V's).", "of_which_eV": {"zero-point": -0.15, "spin–orbit": 0.0}, "dissociation_energy_of_TiCl3(OiPr)⁻_into_these_in_ωB97M-V_eV": 4.17}, {"dissociative attachment": "e⁻ + TiCl3(OiPr) → TiCl3 + OiPr⁻", "eV": {"ωB97M-V": 2.23, "PBE0-D3(BJ)": 2.39, "r²SCAN-D4": 2.62, "B2GP-PLYP-D3(BJ)": 2.67}, "agreement": "They agree on its sign, and span 0.44 eV (20% of ωB97M-V's).", "of_which_eV": {"zero-point": -0.17, "spin–orbit": 0.0}, "dissociation_energy_of_TiCl3(OiPr)⁻_into_these_in_ωB97M-V_eV": 4.63}, {"ion pair": "e⁻ + TiCl3(OiPr) → TiCl3⁻ + OiPr⁺ (rearranged) + e⁻", "eV": {"ωB97M-V": 7.34, "PBE0-D3(BJ)": 7.64, "r²SCAN-D4": 8.14, "B2GP-PLYP-D3(BJ)": 8.04}, "agreement": "They agree on its sign, and span 0.80 eV (11% of ωB97M-V's).", "of_which_eV": {"zero-point": -0.1, "spin–orbit": 0.0}}]}], "notes": ["Some or all of the channels that give an ion of TiCl2(OiPr) are missing here, and they may need much less than those given.", "In ωB97M-V the form found of TiCl3(OiPr)⁺ lies 0.67 eV above TiCl3 and OiPr⁺ (rearranged), so it's at best metastable, and a loose complex of those would be lower."]}, "structures": [{"species": "TiCl3(OiPr)", "spin": "singlet", "in_ωB97X-D3(BJ)": {"parts": [{"part": "Ti", "count": 1, "Hirshfeld_charge_e": 0.47}, {"part": "Cl", "count": 3, "distances_Å": {"Ti–Cl": 2.187}, "Hirshfeld_charge_e": -0.16}, {"part": "OiPr", "count": 1, "distances_Å": {"Ti–O": 1.712}, "Hirshfeld_charge_e": 0.0}], "angles_degrees": {"Cl–Ti–Cl": [109, 111], "Cl–Ti–O": [108, 110]}, "zero_point_energy_eV": 2.817, "atoms_Å": "Ti 0.000 0.000 0.000; Cl -0.586 -0.103 2.104; Cl 1.791 -1.200 -0.377; Cl -1.670 -0.658 -1.249; C -1.119 3.253 -1.424; C 0.064 3.048 -0.490; C -0.145 3.623 0.901; O 0.315 1.642 -0.371; H -2.031 2.811 -0.991; H -1.291 4.329 -1.581; H -0.933 2.782 -2.400; H 0.978 3.471 -0.941; H -0.282 4.714 0.840; H 0.722 3.414 1.544; H -1.040 3.183 1.368"}}, {"species": "TiCl3(OiPr)⁺", "spin": "doublet", "⟨S²⟩_in_ωB97M-V": 0.76, "starts_relaxed": {"by the learned potential": 24, "by DFT": 3}, "in_ωB97X-D3(BJ)": {"parts": [{"part": "Ti", "count": 1, "Hirshfeld_charge_e": 0.54, "Hirshfeld_spin": 0.0}, {"part": "Cl", "count": 2, "distances_Å": {"Ti–Cl": 2.136}, "Hirshfeld_charge_e": -0.03, "Hirshfeld_spin": 0.03}, {"part": "Cl", "count": 1, "distances_Å": {"Ti–Cl": 2.123}, "Hirshfeld_charge_e": -0.02, "Hirshfeld_spin": 0.0}, {"part": "OiPr", "count": 1, "distances_Å": {"Ti–O": 1.922}, "Hirshfeld_charge_e": 0.53, "Hirshfeld_spin": 0.95}], "angles_degrees": {"Cl–Ti–Cl": [112, 113], "Cl–Ti–O": [104, 106, 109]}, "zero_point_energy_eV": 2.73, "atoms_Å": "Ti 0.000 0.000 0.000; Cl -1.521 -0.836 -1.245; Cl -0.194 -0.639 2.020; Cl 1.949 -0.331 -0.774; C -1.958 3.078 -1.291; C -1.399 2.704 0.240; C -2.507 2.170 1.109; O -0.376 1.885 -0.013; H -2.367 2.144 -1.694; H -2.726 3.837 -1.093; H -1.123 3.468 -1.884; H -1.005 3.711 0.503; H -3.309 2.915 1.212; H -2.103 1.951 2.111; H -2.933 1.243 0.693"}}, {"species": "TiCl3(OiPr)⁻", "spin": "doublet", "⟨S²⟩_in_ωB97M-V": 0.75, "starts_relaxed": {"by the learned potential": 24, "by DFT": 3}, "in_ωB97X-D3(BJ)": {"parts": [{"part": "Ti", "count": 1, "Hirshfeld_charge_e": 0.33, "Hirshfeld_spin": 0.89}, {"part": "Cl", "count": 2, "distances_Å": {"Ti–Cl": 2.329}, "Hirshfeld_charge_e": -0.34, "Hirshfeld_spin": 0.04}, {"part": "Cl", "count": 1, "distances_Å": {"Ti–Cl": 2.308}, "Hirshfeld_charge_e": -0.34, "Hirshfeld_spin": 0.01}, {"part": "OiPr", "count": 1, "distances_Å": {"Ti–O": 1.818}, "Hirshfeld_charge_e": -0.29, "Hirshfeld_spin": 0.01}], "angles_degrees": {"Cl–Ti–Cl": [107, 109, 110], "Cl–Ti–O": [104, 109, 118]}, "zero_point_energy_eV": 2.775, "atoms_Å": "Ti 0.000 0.000 0.000; Cl -1.372 0.238 1.868; Cl 1.589 -1.624 0.404; Cl -1.371 -0.674 -1.754; C -1.381 3.003 -0.870; C 0.072 3.001 -0.395; C 0.231 3.672 0.968; O 0.583 1.690 -0.330; H -2.017 2.475 -0.142; H -1.754 4.035 -0.983; H -1.470 2.483 -1.836; H 0.684 3.555 -1.136; H -0.116 4.719 0.937; H 1.287 3.659 1.279; H -0.357 3.122 1.721"}}], "notes_on_the_results": {"doubts": ["In B2GP-PLYP-D3(BJ), TiCl3(OiPr)⁺ at the neutral's structure slid away from the electronic state that it started in."]}, "run_times": ["ωB97X-D3(BJ) relaxations of a neutral species, with its vibrations, and its single points in four functionals and with spin–orbit coupling, and its ions at that structure, its Hartree–Fock orbitals and its dipole in small fields, in PySCF (15 atoms): 1,662 s on 8 vCPUs (AMD EPYC).", "search over the ions' shapes, conformers and spins, with the learned potential OrbMol-v2, 3 runs (4 to 15 atoms): 21 to 86 s each on 4 vCPUs (AMD EPYC).", "ωB97X-D3(BJ) relaxations of a cation, with its vibrations, and its single points in four functionals and with spin–orbit coupling, in PySCF (15 atoms): 1,890 s on 8 vCPUs (AMD EPYC).", "ωB97X-D3(BJ) relaxations of an anion, with its vibrations, and its single points in four functionals and with spin–orbit coupling, in PySCF (15 atoms): 2,316 s on 8 vCPUs (AMD EPYC).", "ωB97X-D3(BJ) relaxations of a neutral species, with its vibrations, and its single points in four functionals and with spin–orbit coupling, in PySCF (14 atoms): 713 s on 8 vCPUs (Intel Xeon).", "ωB97X-D3(BJ) relaxations of a neutral species, with its vibrations, and its single points in four functionals and with spin–orbit coupling, and its ions at that structure, its Hartree–Fock orbitals and its dipole in small fields, in PySCF, 3 runs (1 to 11 atoms): 20 to 705 s each on 4 vCPUs (AMD EPYC).", "ωB97X-D3(BJ) relaxations of a cation, with its vibrations, and its single points in four functionals and with spin–orbit coupling, in PySCF, 3 runs (1 to 11 atoms): 14 to 594 s each on 4 vCPUs (AMD EPYC).", "ωB97X-D3(BJ) relaxations of an anion, with its vibrations, and its single points in four functionals and with spin–orbit coupling, in PySCF, 3 runs (1 to 11 atoms): 13 to 838 s each on 4 vCPUs (AMD EPYC)."]}